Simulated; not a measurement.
{"formula": "Sr2SnS3", "space_group": "C2/c", "property": "spin–orbit splittings at the band edges", "method": {"name": "r²SCAN with spin–orbit coupling", "program": "dft", "known_error": "In our tests on 11 semiconductors with no atom heavier than tellurium, r²SCAN's split-off energies were typically 5% under the measured ones (in Carrier and Wei, arXiv:cond-mat/0403409), while its gaps are usually too narrow, and its spin splittings have had only one test against measurement (Sakano et al., arXiv:1205.3005)."}, "notes": ["The bands, and so the gap, were made self-consistent with spin–orbit coupling, with no atom moved.", "The crystal has an inversion, which with time reversal keeps every level twofold, so no band's spins are split.", "Coordinates of k are in the reciprocal axes of the conventional cell.", "The remaining notes are on the crystal's structure and ground state.", "The gap in r²SCAN+rVV10 is typically 20 to 30% too narrow, by our tests."], "values": {"r²SCAN_gap_without_the_coupling_eV": 2.23, "r²SCAN_gap_with_the_coupling_eV": 2.2, "valence_top_at": "zone-boundary point k = (0.5, 0.5, −0.5)", "conduction_bottom_at": "zone-boundary point k = (0.5, 0.5, 0)", "valence_spin_splitting_meV": 0, "valence_spin_splitting_coefficient_α_eV_Å": 0, "conduction_spin_splitting_meV": 0, "conduction_spin_splitting_coefficient_α_eV_Å": 0}, "structure": {"cell": {"a": 13.337, "b": 5.998, "c": 8.417, "beta": 108.39}, "sites": [["Sr", "8f", 0.1659, -0.0001, 0.083], ["Sn", "4e", 0, 0.4942, 0.25], ["S", "4e", 0, 0.06, 0.25], ["S", "8f", 0.1665, 0.4995, 0.0833]], "relaxed_in": "r²SCAN+rVV10", "starting_structure": "a calculated one from the Alexandria database"}, "ground_state": {"method": "r²SCAN+rVV10", "program": "dft", "energy_above_hull_meV_per_atom": 43, "magnetic_order": "none"}, "notes_on_the_results": {"notes": ["Without the coupling, the conduction edge at the zone-boundary point k = (0.5, 0.5, 0) has three levels within 245 meV. With it, the second pair of levels there lies 27 meV higher than the first, and the third 308 meV higher. The closest fit to one threefold level has a split-off energy of 202 meV, with the reverse of the coupling's sign in p orbitals. That doesn't count as a value, since the fit misses one of the levels by 46 meV.", "Without the coupling, the valence edge isn't a threefold level that lies clear of the other bands, so it gets no split-off energy."]}, "run_times": {"this_property": ["r²SCAN single point, 2 runs (12 atoms): 9 s (36 k-points) and 22 s (135 k-points) on 4 vCPUs (Intel Xeon).", "r²SCAN single point with band energies (12 atoms, 36 k-points, bands at 79 k-points): 16 s on 16 vCPUs (Intel Xeon).", "r²SCAN single point with band energies (12 atoms, 36 k-points, bands at 35 k-points): 21 s on 4 vCPUs (Intel Xeon).", "r²SCAN+SOC single point with band energies (12 atoms, 36 k-points, with a search for the band edges over many further k-points): 19 s on 16 vCPUs (Intel Xeon).", "Together these used 13 vCPU-minutes."]}}